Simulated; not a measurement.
{"material": "ZrGa₂ on InGaAs₂(110)", "family": "metallic compounds on III–V and II–VI semiconductors", "design": {"semiconductor": "InGaAs2", "face": "(110)", "contact": "ZrGa2"}, "name": "ZrGa₂ on InGaAs₂(110)", "semiconductor": "InGaAs2", "semiconductor_face": "(110)", "contact": "ZrGa2", "contact_structure": "relaxed from COD 1522709", "contact_space_group": "Cmmm", "spin": "none, so any magnetic order is left out", "terminating_element": null, "segregated_element": null, "method": "Periodic cells of alternating semiconductor and contact, each with two interfaces and its own orientation of the contact, which takes the strain. The learned potential PET-MAD chose each cell's endings and arrangement. Our DFT code then relaxed all but the semiconductor's middle in r²SCAN (PAW, 480 eV). A barrier joins r²SCAN's Fermi level to the bulk's HSE06 band edges through the electrostatic potential in that middle, with spin–orbit coupling in the valence edge. It and the interface energy are means of the cell's two interfaces. The interface energy is against the bulk semiconductor and the strained contact, whose strain energy is the learned potential's, at the chemical potentials given, which are in the middle of any range that is left free, and against the pure element for any added atoms. That with no reservoir has each cell at the potentials that favour it least, of those that the two crystals allow with the difference between the two mixed elements held as given. A relaxation has settled once its forces are under 0.12 eV/Å and the next step promises under 0.03 eV, or once they are under 0.35 eV/Å and two steps have gained under 0.03 eV.", "check_against_measurements": {"summary": "This method failed its comparison with measurements on such contacts. Against 47 published barriers of cleanly laid contacts on III–V crystals, nearly all pure metals and two on an antimony-covered face, it was 0.30 eV off (root mean square), and 0.19 eV too low on average. The difference between two contacts on one crystal was 0.22 eV off, which is worse than the 0.17 eV of predicting none, though the difference between two semiconductors under one metal did beat that. These compounds, the ordered alloys and interface energies are unchecked. So these values are this method's, and aren't known to be a real contact's.", "properties": {}}, "notes": ["arsenic's chemical potential is against its layers as r²SCAN relaxed them, which lie much further apart than in grey arsenic", "every interface is clean and at 0 K; the search lets the outer 3 to 4 Å of each crystal mix, which for a reactive metal can take up most or all of the contact, as that may be only 11 Å thick", "the search is short and can miss the lowest arrangement, and the barriers have no image lowering or band bending", "the k-mesh is shifted to leave out the zone's centre, so states at a band's very edge aren't sampled; a negative barrier means that the Fermi level lies in the band, and its size is rough", "VASP supplied the band edges' small steps from the k-mesh to the true extrema, and the spin–orbit shift", "the two mixed elements' chemical potentials differ as the energies of formation of InAs and GaAs do, or as nearly as the contact allows", "InGaAs₂ is an ordered crystal, which stands for the alloy with equal parts"], "caution": "Some of these results are doubtful; see the notes after them.", "electron_barrier_eV": -0.2, "hole_barrier_eV": 0.72, "hse06_band_gap_eV": 0.52, "interface_energy_J_per_m2": 0.66, "interface_energy_with_no_reservoir_J_per_m2": 1.19, "values_are": "means over the cells", "cells_without_a_result": 0, "barrier_standard_error_eV": 0.08, "barrier_standard_error_is": "from the 0.14 eV by which such a contact's cells usually scatter", "chemical_potentials_against_the_elements_eV": {"In": -0.36, "Ga": -0.49, "As": -0.36, "Zr": -0.87}, "cells": [{"contact_face": "(010)", "contact_strains_percent": [0.7, -0.9], "area_angstrom2": 98.4, "formula": "As48Ga80In24Zr37", "electron_barrier_eV": -0.24, "hole_barrier_eV": 0.76, "interface_energy_J_per_m2": 0.68, "rough_electron_barriers_at_the_semiconductors_upper_and_lower_faces_from_the_field_in_its_middle_eV": [-0.45, -0.02], "k_mesh": [4, 2, 1], "largest_force_eV_per_angstrom": 0.114, "relaxation_settled": true, "thickest_mixed_layer_angstrom": 0.8, "contact_atoms": 97, "contact_atoms_over_3.6_angstrom_from_the_semiconductors": 70, "structure_from_the_learned_potential": {"lattice_angstrom": [[8.308, 0.0, 0.0], [0.0, 11.84, 0.0], [4.146, 4.987, 41.858]], "species": ["Ga", "Zr", "Zr", "Ga", "Ga", "Ga", "Ga", "Zr", "Zr", "Zr", "Ga", "Zr", "Ga", "Ga", "Ga", "Ga", "As", "Ga", "Ga", "Zr", "Zr", "Zr", "Zr", "Zr", "Zr", "As", "As", "As", "As", "As", "As", "As", "In", "In", "In", "In", "Ga", "Ga", "Ga", "Ga", "As", "As", "As", "As", "As", "In", "As", "In", "As", "In", "As", "In", "Ga", "As", "Ga", "As", "Ga", "As", "Ga", "As", "As", "In", "As", "In", "As", "In", "As", "In", "Ga", "As", "Ga", "As", "Ga", "As", "Ga", "As", "As", "In", "As", "In", "As", "In", "As", "In", "Ga", "As", "Ga", "As", "Ga", "As", "Ga", "As", "As", "As", "As", "As", "In", "In", "In", "In", "Ga", "Ga", "Ga", "Ga", "As", "As", "As", "As", "As", "As", "As", "As", "In", "Zr", "In", "In", "In", "Zr", "Zr", "Zr", "Zr", "Zr", "Zr", "Ga", "Ga", "Ga", "Ga", "Ga", "Ga", "Ga", "Ga", "Ga", "Ga", "Ga", "Ga", "Zr", "Zr", "Zr", "Zr", "Zr", "Zr", "Ga", "Ga", "Ga", "Ga", "Ga", "Ga", "Ga", "Ga", "Ga", "Ga", "Ga", "Ga", "Zr", "Zr", "Zr", "Zr", "Zr", "Zr", "Ga", "Ga", "Ga", "Ga", "Ga", "Ga", "Ga", "Ga", "Ga", "Ga", "Ga", "Ga", "Zr", "Zr", "Zr", "Zr", "Zr", "Zr", "Ga", "Ga", "Ga", "Ga", "Ga", "Ga", "Ga", "Ga", "Ga", "Ga", "Ga", "Ga"], "cartesian_positions_angstrom": [[6.229, 1.253, -15.832], [4.155, 7.157, -14.96], [0.002, 7.157, -14.96], [6.234, 5.147, -14.585], [2.076, 9.26, -14.618], [6.232, 9.159, -14.6], [2.08, 5.092, -14.618], [8.138, 11.195, -14.784], [4.322, 11.193, -14.78], [4.258, 3.128, -14.732], [2.077, 1.171, -14.425], [8.208, 3.128, -14.739], [2.082, 7.216, -13.175], [6.236, 1.296, -13.438], [6.236, 7.187, -13.112], [2.08, 10.892, -12.682], [2.078, 3.341, -12.595], [6.234, 10.787, -12.513], [6.238, 3.58, -12.399], [0.076, 5.451, -12.002], [4.088, 5.45, -12.005], [4.128, 8.969, -12.036], [0.034, 8.97, -12.035], [3.782, 1.048, -11.859], [0.375, 1.044, -11.85], [2.078, 7.083, -10.807], [6.23, 7.009, -10.76], [6.231, 1.237, -10.853], [0.081, 10.786, -9.665], [4.094, 10.786, -9.666], [0.164, 4.497, -9.383], [4.005, 4.499, -9.386], [2.087, 2.584, -9.559], [6.241, 9.246, -9.241], [6.238, 3.246, -9.064], [2.087, 9.182, -9.108], [0.027, 5.911, -7.316], [4.139, 5.91, -7.317], [4.135, 11.842, -7.254], [0.021, 11.845, -7.253], [6.238, 7.34, -7.33], [2.081, 1.337, -7.249], [6.234, 1.327, -7.261], [2.084, 7.318, -7.266], [0.0, 10.478, -5.193], [6.231, 8.88, -5.193], [0.0, 4.557, -5.193], [6.231, 2.96, -5.193], [4.154, 10.478, -5.193], [2.077, 8.88, -5.193], [4.154, 4.557, -5.193], [2.077, 2.96, -5.193], [0.0, 0.0, -3.116], [6.231, 7.283, -3.116], [0.0, 5.92, -3.116], [6.231, 1.363, -3.116], [4.154, 0.0, -3.116], [2.077, 7.283, -3.116], [4.154, 5.92, -3.116], [2.077, 1.363, -3.116], [0.0, 10.478, -1.038], [6.231, 8.88, -1.038], [0.0, 4.557, -1.038], [6.231, 2.96, -1.038], [4.154, 10.478, -1.038], [2.077, 8.88, -1.038], [4.154, 4.557, -1.038], [2.077, 2.96, -1.038], [0.0, 0.0, 1.038], [6.231, 7.283, 1.038], [0.0, 5.92, 1.038], [6.231, 1.363, 1.038], [4.154, 0.0, 1.038], [2.077, 7.283, 1.038], [4.154, 5.92, 1.038], [2.077, 1.363, 1.038], [0.0, 10.478, 3.116], [6.231, 8.88, 3.116], [0.0, 4.557, 3.116], [6.231, 2.96, 3.116], [4.154, 10.478, 3.116], [2.077, 8.88, 3.116], [4.154, 4.557, 3.116], [2.077, 2.96, 3.116], [0.0, 0.0, 5.193], [6.231, 7.283, 5.193], [0.0, 5.92, 5.193], [6.231, 1.363, 5.193], [4.154, 0.0, 5.193], [2.077, 7.283, 5.193], [4.154, 5.92, 5.193], [2.077, 1.363, 5.193], [4.163, 4.504, 7.219], [8.293, 4.506, 7.22], [4.122, 10.484, 7.285], [0.026, 10.484, 7.287], [6.227, 8.959, 7.19], [2.073, 8.863, 7.265], [2.073, 2.921, 7.315], [6.227, 2.891, 7.332], [4.104, 5.947, 9.17], [0.048, 5.948, 9.171], [4.129, 11.77, 9.386], [0.009, 11.771, 9.388], [6.229, 7.351, 9.341], [2.076, 7.326, 9.393], [6.223, 1.278, 9.446], [2.07, 1.341, 9.454], [4.144, 4.487, 11.189], [0.013, 4.481, 11.188], [4.04, 10.603, 11.588], [0.095, 10.604, 11.591], [6.222, 9.13, 11.64], [6.236, 6.048, 11.679], [2.066, 8.735, 11.672], [6.233, 2.673, 11.686], [2.08, 2.682, 11.741], [4.143, 4.274, 13.869], [8.293, 4.27, 13.873], [8.224, 8.251, 13.876], [4.213, 8.252, 13.879], [4.129, 12.086, 13.911], [8.308, 12.088, 13.914], [2.064, 6.251, 14.185], [2.064, 2.235, 14.367], [6.216, 2.231, 14.359], [6.219, 6.2, 14.377], [2.063, 10.192, 14.434], [6.219, 10.2, 14.468], [2.066, 4.28, 16.074], [2.065, 8.157, 16.065], [6.22, 4.257, 16.099], [6.221, 8.179, 16.127], [2.066, 0.307, 16.183], [6.219, 0.306, 16.17], [-0.023, 2.281, 16.51], [4.152, 2.281, 16.51], [4.145, 6.231, 16.519], [-0.015, 6.23, 16.52], [4.142, 10.156, 16.549], [-0.011, 10.157, 16.549], [-0.008, 0.306, 18.474], [4.151, 0.306, 18.473], [-0.008, 4.253, 18.457], [4.15, 4.253, 18.457], [0.005, 8.191, 18.478], [4.138, 8.19, 18.478], [6.221, 10.167, 18.511], [2.066, 10.17, 18.481], [6.221, 2.283, 18.486], [2.066, 2.295, 18.436], [6.221, 6.228, 18.498], [2.066, 6.223, 18.437], [0.019, 10.167, 20.423], [4.116, 10.167, 20.422], [0.025, 2.286, 20.404], [4.111, 2.286, 20.404], [0.051, 6.219, 20.405], [4.084, 6.218, 20.404], [6.222, 0.307, 20.763], [2.068, 0.305, 20.792], [6.222, 4.244, 20.729], [2.068, 4.254, 20.856], [6.222, 8.202, 20.732], [2.068, 8.196, 20.868], [6.223, 10.205, 22.601], [2.07, 10.183, 22.645], [6.224, 2.248, 22.592], [2.07, 2.268, 22.632], [6.223, 6.221, 22.492], [2.069, 6.223, 22.724], [8.29, 0.303, 23.077], [4.156, 0.304, 23.077], [8.191, 4.258, 23.052], [4.254, 4.256, 23.052], [8.185, 8.19, 23.058], [4.261, 8.19, 23.058], [-0.033, 2.322, 25.037], [4.178, 2.322, 25.037], [-0.289, 6.23, 25.025], [4.43, 6.228, 25.023], [-0.0, 10.121, 25.05], [4.148, 10.122, 25.049], [6.224, 0.286, 24.972], [2.069, 0.307, 24.972], [6.224, 4.229, 25.14], [2.068, 4.043, 24.836], [6.224, 8.242, 25.146], [2.07, 8.412, 24.848]]}, "structure_relaxed_in_r2scan": {"lattice_angstrom": [[8.308, 0.0, 0.0], [0.0, 11.84, 0.0], [4.146, 4.998, 41.871]], "species": ["Ga", "Zr", "Zr", "Ga", "Ga", "Ga", "Ga", "Zr", "Zr", "Zr", "Ga", "Zr", "Ga", "Ga", "Ga", "Ga", "As", "Ga", "Ga", "Zr", "Zr", "Zr", "Zr", "Zr", "Zr", "As", "As", "As", "As", "As", "As", "As", "In", "In", "In", "In", "Ga", "Ga", "Ga", "Ga", "As", "As", "As", "As", "As", "In", "As", "In", "As", "In", "As", "In", "Ga", "As", "Ga", "As", "Ga", "As", "Ga", "As", "As", "In", "As", "In", "As", "In", "As", "In", "Ga", "As", "Ga", "As", "Ga", "As", "Ga", "As", "As", "In", "As", "In", "As", "In", "As", "In", "Ga", "As", "Ga", "As", "Ga", "As", "Ga", "As", "As", "As", "As", "As", "In", "In", "In", "In", "Ga", "Ga", "Ga", "Ga", "As", "As", "As", "As", "As", "As", "As", "As", "In", "Zr", "In", "In", "In", "Zr", "Zr", "Zr", "Zr", "Zr", "Zr", "Ga", "Ga", "Ga", "Ga", "Ga", "Ga", "Ga", "Ga", "Ga", "Ga", "Ga", "Ga", "Zr", "Zr", "Zr", "Zr", "Zr", "Zr", "Ga", "Ga", "Ga", "Ga", "Ga", "Ga", "Ga", "Ga", "Ga", "Ga", "Ga", "Ga", "Zr", "Zr", "Zr", "Zr", "Zr", "Zr", "Ga", "Ga", "Ga", "Ga", "Ga", "Ga", "Ga", "Ga", "Ga", "Ga", "Ga", "Ga", "Zr", "Zr", "Zr", "Zr", "Zr", "Zr", "Ga", "Ga", "Ga", "Ga", "Ga", "Ga", "Ga", "Ga", "Ga", "Ga", "Ga", "Ga"], "cartesian_positions_angstrom": [[6.231, 1.273, -15.779], [4.158, 7.159, -14.991], [-0.001, 7.159, -14.991], [6.233, 5.149, -14.565], [2.078, 9.254, -14.604], [6.232, 9.166, -14.624], [2.079, 5.122, -14.662], [8.177, 11.199, -14.79], [4.287, 11.199, -14.789], [4.227, 3.152, -14.784], [2.078, 1.181, -14.422], [8.238, 3.152, -14.785], [2.08, 7.205, -13.175], [6.234, 1.29, -13.429], [6.234, 7.197, -13.105], [2.079, 10.912, -12.658], [2.079, 3.36, -12.604], [6.233, 10.794, -12.52], [6.234, 3.542, -12.387], [0.053, 5.44, -12.006], [4.106, 5.44, -12.006], [4.132, 8.961, -12.072], [0.025, 8.961, -12.073], [3.781, 1.098, -11.843], [0.376, 1.096, -11.841], [2.078, 7.045, -10.806], [6.232, 6.968, -10.741], [6.232, 1.214, -10.829], [0.082, 10.801, -9.639], [4.077, 10.801, -9.639], [0.168, 4.483, -9.368], [3.989, 4.484, -9.368], [2.08, 2.564, -9.522], [6.234, 9.251, -9.306], [6.233, 3.247, -9.042], [2.08, 9.161, -9.17], [0.027, 5.916, -7.34], [4.128, 5.917, -7.339], [4.134, 11.83, -7.269], [0.021, 11.83, -7.269], [6.232, 7.356, -7.345], [2.078, 1.322, -7.213], [6.232, 1.313, -7.239], [2.077, 7.336, -7.268], [0.0, 10.478, -5.193], [6.231, 8.88, -5.193], [0.0, 4.557, -5.193], [6.231, 2.96, -5.193], [4.154, 10.478, -5.193], [2.077, 8.88, -5.193], [4.154, 4.557, -5.193], [2.077, 2.96, -5.193], [0.0, 0.0, -3.116], [6.231, 7.283, -3.116], [0.0, 5.92, -3.116], [6.231, 1.363, -3.116], [4.154, 0.0, -3.116], [2.077, 7.283, -3.116], [4.154, 5.92, -3.116], [2.077, 1.363, -3.116], [0.0, 10.478, -1.038], [6.231, 8.88, -1.038], [0.0, 4.557, -1.038], [6.231, 2.96, -1.038], [4.154, 10.478, -1.038], [2.077, 8.88, -1.038], [4.154, 4.557, -1.038], [2.077, 2.96, -1.038], [0.0, 0.0, 1.038], [6.231, 7.283, 1.038], [0.0, 5.92, 1.038], [6.231, 1.363, 1.038], [4.154, 0.0, 1.038], [2.077, 7.283, 1.038], [4.154, 5.92, 1.038], [2.077, 1.363, 1.038], [0.0, 10.478, 3.116], [6.231, 8.88, 3.116], [0.0, 4.557, 3.116], [6.231, 2.96, 3.116], [4.154, 10.478, 3.116], [2.077, 8.88, 3.116], [4.154, 4.557, 3.116], [2.077, 2.96, 3.116], [0.0, 0.0, 5.193], [6.231, 7.283, 5.193], [0.0, 5.92, 5.193], [6.231, 1.363, 5.193], [4.154, 0.0, 5.193], [2.077, 7.283, 5.193], [4.154, 5.92, 5.193], [2.077, 1.363, 5.193], [4.166, 4.486, 7.199], [8.294, 4.486, 7.199], [4.122, 10.491, 7.28], [0.031, 10.491, 7.28], [6.231, 8.959, 7.208], [2.076, 8.856, 7.28], [2.076, 2.905, 7.332], [6.23, 2.869, 7.358], [4.121, 5.92, 9.166], [0.03, 5.919, 9.166], [4.123, 11.771, 9.41], [0.024, 11.772, 9.409], [6.229, 7.342, 9.318], [2.075, 7.279, 9.361], [6.228, 1.27, 9.471], [2.074, 1.367, 9.487], [4.176, 4.461, 11.174], [-0.023, 4.458, 11.174], [4.016, 10.6, 11.603], [0.123, 10.602, 11.603], [6.224, 9.131, 11.644], [6.232, 6.081, 11.667], [2.069, 8.661, 11.655], [6.231, 2.675, 11.707], [2.078, 2.716, 11.782], [4.137, 4.324, 13.885], [8.309, 4.324, 13.887], [8.22, 8.297, 13.873], [4.224, 8.299, 13.874], [4.132, 12.109, 13.925], [8.311, 12.11, 13.925], [2.069, 6.289, 14.221], [2.068, 2.245, 14.408], [6.222, 2.256, 14.396], [6.222, 6.247, 14.378], [2.067, 10.243, 14.443], [6.222, 10.248, 14.469], [2.069, 4.308, 16.07], [2.068, 8.201, 16.085], [6.223, 4.297, 16.117], [6.223, 8.208, 16.117], [2.068, 0.33, 16.187], [6.222, 0.334, 16.18], [-0.005, 2.307, 16.53], [4.141, 2.307, 16.529], [4.122, 6.265, 16.522], [0.015, 6.264, 16.523], [4.14, 10.193, 16.557], [-0.003, 10.193, 16.558], [-0.005, 0.33, 18.481], [4.145, 0.33, 18.481], [0.002, 4.283, 18.459], [4.137, 4.284, 18.458], [0.014, 8.219, 18.483], [4.126, 8.219, 18.483], [6.223, 10.18, 18.502], [2.069, 10.191, 18.532], [6.223, 2.321, 18.465], [2.069, 2.319, 18.473], [6.223, 6.242, 18.459], [2.069, 6.238, 18.498], [-0.023, 10.195, 20.432], [4.162, 10.195, 20.432], [-0.016, 2.308, 20.39], [4.154, 2.309, 20.39], [-0.016, 6.24, 20.412], [4.155, 6.239, 20.412], [6.224, 0.335, 20.788], [2.069, 0.331, 20.76], [6.224, 4.259, 20.797], [2.069, 4.276, 20.8], [6.224, 8.226, 20.797], [2.069, 8.216, 20.806], [6.224, 10.218, 22.654], [2.07, 10.217, 22.607], [6.224, 2.28, 22.614], [2.07, 2.288, 22.581], [6.224, 6.235, 22.583], [2.07, 6.235, 22.658], [8.313, 0.334, 23.067], [4.135, 0.334, 23.066], [8.256, 4.264, 23.057], [4.192, 4.265, 23.056], [8.26, 8.214, 23.052], [4.188, 8.214, 23.052], [-0.031, 2.334, 25.029], [4.172, 2.334, 25.029], [-0.252, 6.248, 25.0], [4.392, 6.248, 25.0], [-0.01, 10.152, 25.019], [4.153, 10.152, 25.019], [6.225, 0.315, 24.931], [2.07, 0.314, 24.957], [6.224, 4.249, 25.078], [2.07, 4.065, 24.874], [6.224, 8.249, 25.07], [2.071, 8.44, 24.884]]}}, {"contact_face": "(010)", "contact_strains_percent": [4.3, -4.4], "area_angstrom2": 98.4, "formula": "As49Ga80In24Zr37", "electron_barrier_eV": -0.18, "hole_barrier_eV": 0.7, "interface_energy_J_per_m2": 0.6, "k_mesh": [4, 2, 1], "largest_force_eV_per_angstrom": 0.034, "relaxation_settled": true, "thickest_mixed_layer_angstrom": 1.3, "contact_atoms": 97, "contact_atoms_over_3.6_angstrom_from_the_semiconductors": 69, "structure_from_the_learned_potential": {"lattice_angstrom": [[8.308, 0.0, 0.0], [0.0, 11.84, 0.0], [2.061, -2.919, 42.172]], "species": ["Ga", "Zr", "Zr", "Ga", "Ga", "Zr", "Zr", "Ga", "Zr", "Zr", "Ga", "Ga", "Ga", "Ga", "As", "Ga", "Ga", "Ga", "Ga", "Zr", "Zr", "Zr", "Zr", "Zr", "Zr", "As", "As", "As", "As", "As", "As", "As", "As", "In", "In", "In", "In", "Ga", "Ga", "Ga", "Ga", "As", "As", "As", "As", "As", "In", "As", "In", "As", "In", "As", "In", "Ga", "As", "Ga", "As", "Ga", "As", "Ga", "As", "As", "In", "As", "In", "As", "In", "As", "In", "Ga", "As", "Ga", "As", "Ga", "As", "Ga", "As", "As", "In", "As", "In", "As", "In", "As", "In", "Ga", "As", "Ga", "As", "Ga", "As", "Ga", "As", "As", "As", "As", "As", "In", "In", "In", "In", "Ga", "Ga", "Ga", "Ga", "As", "As", "As", "As", "As", "As", "In", "Zr", "In", "In", "In", "As", "As", "Zr", "Zr", "Zr", "Zr", "Zr", "Zr", "Ga", "Ga", "Ga", "Ga", "Ga", "Ga", "Ga", "Ga", "Ga", "Ga", "Ga", "Ga", "Zr", "Zr", "Zr", "Zr", "Zr", "Zr", "Ga", "Ga", "Ga", "Ga", "Ga", "Ga", "Ga", "Ga", "Ga", "Ga", "Ga", "Ga", "Zr", "Zr", "Zr", "Zr", "Zr", "Zr", "Ga", "Ga", "Ga", "Ga", "Ga", "Ga", "Ga", "Ga", "Ga", "Ga", "Ga", "Ga", "Zr", "Zr", "Zr", "Zr", "Zr", "Zr", "Ga", "Ga", "Ga", "Ga", "Ga", "Ga", "Ga", "Ga", "Ga", "Ga", "Ga", "Ga"], "cartesian_positions_angstrom": [[0.006, 2.644, -15.708], [6.232, 8.704, -15.341], [2.088, 8.705, -15.341], [4.158, 2.572, -14.927], [0.006, 6.72, -14.913], [2.019, 0.722, -15.162], [6.297, 0.724, -15.157], [4.161, 6.654, -14.895], [1.992, 4.539, -15.05], [6.326, 4.538, -15.046], [4.16, 10.596, -14.763], [0.006, 10.573, -14.685], [2.067, 6.82, -13.404], [6.25, 6.818, -13.403], [8.298, 2.851, -13.281], [2.075, 10.435, -13.064], [6.242, 10.433, -13.063], [5.528, 2.944, -12.708], [2.77, 2.94, -12.714], [4.157, 8.623, -12.312], [0.004, 8.611, -12.296], [0.01, 0.261, -12.106], [4.164, 0.237, -12.161], [4.156, 5.399, -12.016], [0.003, 5.351, -12.016], [6.246, 6.974, -10.992], [2.063, 6.975, -10.993], [2.134, 1.319, -10.919], [6.191, 1.32, -10.92], [4.169, 10.595, -9.709], [0.013, 10.623, -9.662], [4.155, 4.647, -9.335], [0.001, 4.62, -9.34], [2.089, 9.074, -9.263], [6.245, 9.073, -9.263], [2.087, 3.122, -9.059], [6.221, 3.123, -9.058], [4.158, 11.78, -7.317], [0.004, 11.791, -7.3], [0.004, 5.959, -7.274], [4.158, 5.966, -7.266], [2.079, 7.336, -7.29], [6.239, 7.336, -7.29], [2.085, 1.283, -7.222], [6.234, 1.283, -7.221], [0.0, 10.478, -5.193], [6.231, 8.88, -5.193], [0.0, 4.557, -5.193], [6.231, 2.96, -5.193], [4.154, 10.478, -5.193], [2.077, 8.88, -5.193], [4.154, 4.557, -5.193], [2.077, 2.96, -5.193], [0.0, 0.0, -3.116], [6.231, 7.283, -3.116], [0.0, 5.92, -3.116], [6.231, 1.363, -3.116], [4.154, 0.0, -3.116], [2.077, 7.283, -3.116], [4.154, 5.92, -3.116], [2.077, 1.363, -3.116], [0.0, 10.478, -1.038], [6.231, 8.88, -1.038], [0.0, 4.557, -1.038], [6.231, 2.96, -1.038], [4.154, 10.478, -1.038], [2.077, 8.88, -1.038], [4.154, 4.557, -1.038], [2.077, 2.96, -1.038], [0.0, 0.0, 1.038], [6.231, 7.283, 1.038], [0.0, 5.92, 1.038], [6.231, 1.363, 1.038], [4.154, 0.0, 1.038], [2.077, 7.283, 1.038], [4.154, 5.92, 1.038], [2.077, 1.363, 1.038], [0.0, 10.478, 3.116], [6.231, 8.88, 3.116], [0.0, 4.557, 3.116], [6.231, 2.96, 3.116], [4.154, 10.478, 3.116], [2.077, 8.88, 3.116], [4.154, 4.557, 3.116], [2.077, 2.96, 3.116], [0.0, 0.0, 5.193], [6.231, 7.283, 5.193], [0.0, 5.92, 5.193], [6.231, 1.363, 5.193], [4.154, 0.0, 5.193], [2.077, 7.283, 5.193], [4.154, 5.92, 5.193], [2.077, 1.363, 5.193], [4.16, 4.555, 7.234], [8.302, 4.585, 7.261], [8.303, 10.442, 7.289], [4.152, 10.45, 7.302], [2.066, 3.03, 7.168], [6.24, 2.99, 7.221], [2.076, 8.858, 7.305], [6.224, 8.835, 7.337], [4.14, 5.846, 9.309], [0.11, 11.888, 9.281], [4.042, 11.904, 9.296], [8.304, 5.866, 9.363], [2.069, 1.507, 9.224], [6.233, 1.355, 9.332], [2.073, 7.249, 9.427], [6.218, 7.209, 9.446], [4.082, 4.586, 11.432], [0.052, 4.56, 11.446], [2.077, 2.765, 11.551], [6.234, 11.759, 11.614], [6.217, 3.024, 11.597], [5.962, 8.487, 11.754], [2.578, 8.349, 11.775], [0.547, 11.349, 11.76], [3.581, 11.543, 11.824], [8.274, 1.694, 13.681], [4.137, 1.71, 13.706], [8.218, 9.692, 13.764], [4.208, 9.725, 13.804], [8.276, 5.686, 13.885], [4.157, 5.695, 13.887], [2.043, 11.623, 14.321], [1.996, 7.673, 14.341], [2.06, 3.684, 14.36], [6.243, 7.634, 14.365], [6.228, 11.658, 14.405], [6.217, 3.682, 14.441], [8.29, 11.627, 16.058], [8.297, 3.688, 16.093], [4.14, 11.648, 16.075], [4.134, 3.686, 16.097], [4.127, 7.703, 16.076], [8.292, 7.702, 16.119], [2.064, 9.674, 16.52], [2.063, 5.692, 16.523], [2.054, 1.722, 16.545], [6.209, 5.69, 16.551], [6.211, 9.661, 16.551], [6.224, 1.737, 16.579], [4.137, 5.702, 18.463], [4.137, 1.761, 18.479], [4.138, 9.648, 18.473], [8.295, 5.702, 18.457], [8.298, 1.759, 18.486], [8.296, 9.651, 18.465], [6.221, 3.723, 18.495], [6.221, 11.619, 18.5], [6.22, 7.673, 18.472], [2.067, 3.716, 18.473], [2.07, 11.621, 18.495], [2.07, 7.68, 18.456], [6.217, 5.704, 20.399], [6.215, 1.759, 20.418], [6.218, 9.636, 20.406], [2.06, 5.7, 20.378], [2.063, 1.755, 20.415], [2.06, 9.644, 20.404], [4.137, 3.73, 20.796], [4.128, 11.628, 20.806], [4.137, 7.666, 20.781], [8.295, 3.728, 20.797], [8.304, 11.63, 20.809], [8.296, 7.665, 20.781], [6.218, 3.739, 22.673], [6.217, 11.626, 22.622], [6.217, 7.656, 22.66], [2.064, 3.722, 22.651], [2.063, 11.633, 22.726], [2.064, 7.666, 22.626], [4.133, 5.672, 23.077], [4.18, 1.766, 23.105], [4.169, 9.662, 23.045], [8.302, 5.672, 23.077], [8.254, 1.766, 23.106], [8.264, 9.662, 23.045], [2.066, 5.732, 24.977], [2.066, 1.843, 25.001], [2.063, 9.509, 24.94], [6.22, 5.701, 24.97], [6.22, 1.763, 25.174], [6.219, 9.626, 25.087], [4.143, 3.683, 25.078], [4.255, 11.612, 24.996], [4.167, 7.719, 24.959], [-0.002, 3.682, 25.079], [-0.117, 11.611, 24.996], [-0.033, 7.719, 24.961]]}, "structure_relaxed_in_r2scan": {"lattice_angstrom": [[8.308, 0.0, 0.0], [0.0, 11.84, 0.0], [2.058, -2.934, 42.207]], "species": ["Ga", "Zr", "Zr", "Ga", "Ga", "Zr", "Zr", "Ga", "Zr", "Zr", "Ga", "Ga", "Ga", "Ga", "As", "Ga", "Ga", "Ga", "Ga", "Zr", "Zr", "Zr", "Zr", "Zr", "Zr", "As", "As", "As", "As", "As", "As", "As", "As", "In", "In", "In", "In", "Ga", "Ga", "Ga", "Ga", "As", "As", "As", "As", "As", "In", "As", "In", "As", "In", "As", "In", "Ga", "As", "Ga", "As", "Ga", "As", "Ga", "As", "As", "In", "As", "In", "As", "In", "As", "In", "Ga", "As", "Ga", "As", "Ga", "As", "Ga", "As", "As", "In", "As", "In", "As", "In", "As", "In", "Ga", "As", "Ga", "As", "Ga", "As", "Ga", "As", "As", "As", "As", "As", "In", "In", "In", "In", "Ga", "Ga", "Ga", "Ga", "As", "As", "As", "As", "As", "As", "In", "Zr", "In", "In", "In", "As", "As", "Zr", "Zr", "Zr", "Zr", "Zr", "Zr", "Ga", "Ga", "Ga", "Ga", "Ga", "Ga", "Ga", "Ga", "Ga", "Ga", "Ga", "Ga", "Zr", "Zr", "Zr", "Zr", "Zr", "Zr", "Ga", "Ga", "Ga", "Ga", "Ga", "Ga", "Ga", "Ga", "Ga", "Ga", "Ga", "Ga", "Zr", "Zr", "Zr", "Zr", "Zr", "Zr", "Ga", "Ga", "Ga", "Ga", "Ga", "Ga", "Ga", "Ga", "Ga", "Ga", "Ga", "Ga", "Zr", "Zr", "Zr", "Zr", "Zr", "Zr", "Ga", "Ga", "Ga", "Ga", "Ga", "Ga", "Ga", "Ga", "Ga", "Ga", "Ga", "Ga"], "cartesian_positions_angstrom": [[0.005, 2.65, -15.724], [6.225, 8.694, -15.416], [2.09, 8.693, -15.421], [4.156, 2.632, -14.886], [0.002, 6.737, -14.922], [2.078, 0.73, -15.259], [6.238, 0.735, -15.25], [4.156, 6.668, -14.885], [2.008, 4.582, -15.141], [6.305, 4.579, -15.139], [4.158, 10.58, -14.79], [0.002, 10.588, -14.777], [2.053, 6.839, -13.432], [6.258, 6.837, -13.434], [8.298, 2.957, -13.337], [2.066, 10.48, -13.16], [6.246, 10.48, -13.156], [5.582, 3.048, -12.689], [2.716, 3.046, -12.696], [4.157, 8.648, -12.367], [0.001, 8.656, -12.359], [0.002, 0.338, -12.173], [4.155, 0.261, -12.185], [4.153, 5.411, -12.045], [0.0, 5.369, -11.997], [6.244, 7.01, -11.033], [2.065, 7.01, -11.032], [2.118, 1.383, -10.967], [6.194, 1.38, -10.966], [4.155, 10.611, -9.704], [0.001, 10.661, -9.69], [4.154, 4.63, -9.349], [0.0, 4.616, -9.324], [2.064, 9.079, -9.3], [6.245, 9.079, -9.3], [2.088, 3.11, -9.049], [6.221, 3.109, -9.049], [4.155, 11.768, -7.346], [0.001, 11.776, -7.332], [-0.0, 5.968, -7.279], [4.154, 5.958, -7.292], [2.077, 7.344, -7.3], [6.232, 7.345, -7.301], [2.078, 1.274, -7.206], [6.232, 1.274, -7.206], [0.0, 10.478, -5.193], [6.231, 8.88, -5.193], [0.0, 4.557, -5.193], [6.231, 2.96, -5.193], [4.154, 10.478, -5.193], [2.077, 8.88, -5.193], [4.154, 4.557, -5.193], [2.077, 2.96, -5.193], [0.0, 0.0, -3.116], [6.231, 7.283, -3.116], [0.0, 5.92, -3.116], [6.231, 1.363, -3.116], [4.154, 0.0, -3.116], [2.077, 7.283, -3.116], [4.154, 5.92, -3.116], [2.077, 1.363, -3.116], [0.0, 10.478, -1.038], [6.231, 8.88, -1.038], [0.0, 4.557, -1.038], [6.231, 2.96, -1.038], [4.154, 10.478, -1.038], [2.077, 8.88, -1.038], [4.154, 4.557, -1.038], [2.077, 2.96, -1.038], [0.0, 0.0, 1.038], [6.231, 7.283, 1.038], [0.0, 5.92, 1.038], [6.231, 1.363, 1.038], [4.154, 0.0, 1.038], [2.077, 7.283, 1.038], [4.154, 5.92, 1.038], [2.077, 1.363, 1.038], [0.0, 10.478, 3.116], [6.231, 8.88, 3.116], [0.0, 4.557, 3.116], [6.231, 2.96, 3.116], [4.154, 10.478, 3.116], [2.077, 8.88, 3.116], [4.154, 4.557, 3.116], [2.077, 2.96, 3.116], [0.0, 0.0, 5.193], [6.231, 7.283, 5.193], [0.0, 5.92, 5.193], [6.231, 1.363, 5.193], [4.154, 0.0, 5.193], [2.077, 7.283, 5.193], [4.154, 5.92, 5.193], [2.077, 1.363, 5.193], [4.16, 4.573, 7.242], [8.307, 4.602, 7.258], [8.304, 10.414, 7.238], [4.154, 10.454, 7.293], [2.069, 3.035, 7.189], [6.244, 3.005, 7.23], [2.091, 8.844, 7.316], [6.213, 8.826, 7.348], [4.144, 5.868, 9.34], [0.116, 11.842, 9.232], [4.078, 11.902, 9.317], [8.319, 5.896, 9.372], [2.073, 1.475, 9.226], [6.268, 1.364, 9.324], [2.082, 7.286, 9.45], [6.229, 7.235, 9.467], [4.079, 4.511, 11.4], [0.082, 4.563, 11.419], [2.061, 2.721, 11.564], [6.264, 11.753, 11.597], [6.256, 3.004, 11.649], [5.892, 8.53, 11.737], [2.462, 8.579, 11.738], [0.485, 10.971, 11.559], [3.638, 11.527, 11.821], [8.295, 1.696, 13.725], [4.119, 1.723, 13.737], [8.216, 9.702, 13.825], [4.22, 9.717, 13.804], [8.268, 5.667, 13.882], [4.162, 5.674, 13.865], [2.034, 11.622, 14.372], [2.01, 7.656, 14.326], [2.052, 3.69, 14.405], [6.247, 7.626, 14.336], [6.233, 11.658, 14.423], [6.218, 3.674, 14.461], [8.293, 11.632, 16.102], [8.31, 3.676, 16.089], [4.131, 11.638, 16.087], [4.128, 3.685, 16.085], [4.124, 7.699, 16.051], [8.298, 7.693, 16.119], [2.066, 9.66, 16.54], [2.067, 5.693, 16.528], [2.06, 1.727, 16.578], [6.202, 5.696, 16.528], [6.208, 9.645, 16.534], [6.214, 1.745, 16.584], [4.136, 5.693, 18.453], [4.138, 1.749, 18.499], [4.142, 9.639, 18.474], [8.289, 5.704, 18.451], [8.291, 1.748, 18.497], [8.287, 9.637, 18.471], [6.209, 3.726, 18.496], [6.221, 11.619, 18.51], [6.206, 7.666, 18.454], [2.072, 3.714, 18.486], [2.067, 11.617, 18.523], [2.075, 7.668, 18.442], [6.216, 5.708, 20.403], [6.216, 1.764, 20.447], [6.214, 9.616, 20.412], [2.059, 5.709, 20.384], [2.055, 1.756, 20.453], [2.058, 9.619, 20.423], [4.136, 3.726, 20.76], [4.134, 11.618, 20.784], [4.134, 7.661, 20.745], [8.293, 3.73, 20.766], [8.296, 11.61, 20.789], [8.296, 7.662, 20.756], [6.218, 3.738, 22.651], [6.217, 11.618, 22.637], [6.216, 7.65, 22.633], [2.058, 3.728, 22.625], [2.058, 11.618, 22.715], [2.061, 7.654, 22.617], [4.128, 5.669, 23.015], [4.169, 1.756, 23.062], [4.164, 9.663, 23.021], [8.304, 5.673, 23.023], [8.261, 1.752, 23.062], [8.266, 9.654, 23.029], [2.062, 5.707, 24.927], [2.059, 1.809, 24.958], [2.061, 9.518, 24.915], [6.216, 5.703, 24.92], [6.218, 1.745, 25.094], [6.216, 9.616, 25.018], [4.131, 3.687, 24.994], [4.26, 11.608, 24.959], [4.166, 7.706, 24.91], [-0.01, 3.687, 24.998], [-0.134, 11.606, 24.96], [-0.039, 7.707, 24.924]]}}, {"contact_face": "(010)", "contact_strains_percent": [3.7, -3.8], "area_angstrom2": 98.4, "formula": "As48Ga78In21Zr34", "electron_barrier_eV": -0.19, "hole_barrier_eV": 0.71, "interface_energy_J_per_m2": 0.69, "k_mesh": [4, 2, 1], "largest_force_eV_per_angstrom": 0.108, "relaxation_settled": true, "thickest_mixed_layer_angstrom": 0.7, "contact_atoms": 92, "contact_atoms_over_3.6_angstrom_from_the_semiconductors": 58, "structure_from_the_learned_potential": {"lattice_angstrom": [[0.0, 5.92, 0.0], [-16.617, 0.0, 0.0], [-4.479, -1.438, 39.897]], "species": ["Ga", "Zr", "Zr", "Zr", "Zr", "Ga", "Zr", "Ga", "Ga", "Ga", "Ga", "Zr", "Ga", "Ga", "Ga", "Ga", "As", "Ga", "Zr", "Zr", "Zr", "Zr", "Zr", "As", "As", "As", "As", "As", "As", "As", "In", "In", "In", "In", "Ga", "Ga", "Ga", "Ga", "As", "As", "As", "As", "As", "In", "As", "In", "As", "In", "As", "In", "Ga", "As", "Ga", "As", "Ga", "As", "Ga", "As", "As", "In", "As", "In", "As", "In", "As", "In", "Ga", "As", "Ga", "As", "Ga", "As", "Ga", "As", "As", "In", "As", "In", "As", "In", "As", "In", "Ga", "As", "Ga", "As", "Ga", "As", "Ga", "As", "As", "As", "As", "As", "In", "In", "In", "In", "Ga", "Ga", "Ga", "Ga", "As", "As", "As", "As", "As", "As", "As", "In", "Zr", "Zr", "Zr", "Zr", "Zr", "As", "Ga", "Ga", "Ga", "Ga", "Ga", "Ga", "Ga", "Ga", "Zr", "Ga", "Zr", "Ga", "Zr", "Zr", "Zr", "Zr", "Ga", "Ga", "Ga", "Ga", "Ga", "Ga", "Ga", "Ga", "Ga", "Ga", "Ga", "Ga", "Ga", "Zr", "Zr", "Zr", "Zr", "Zr", "Zr", "Ga", "Ga", "Ga", "Ga", "Ga", "Ga", "Ga", "Ga", "Ga", "Ga", "Ga", "Ga", "Zr", "Zr", "Zr", "Zr", "Zr", "Zr", "Ga", "Ga", "Ga", "Ga", "Ga", "Ga", "Ga", "Ga", "Ga", "Ga", "Ga", "Ga"], "cartesian_positions_angstrom": [[-8.398, 1.484, -14.795], [-8.441, 4.496, -14.746], [-2.859, 4.415, -14.67], [-16.665, 1.379, -14.711], [-13.972, 4.52, -14.706], [-16.731, 4.336, -14.547], [-11.091, 1.527, -14.593], [-11.229, 4.515, -14.331], [-13.861, 1.589, -14.369], [-2.876, 1.475, -14.361], [-5.668, 4.439, -14.353], [-5.683, 1.525, -14.55], [-8.642, 2.746, -12.588], [-4.189, 5.959, -12.602], [-1.491, 2.759, -12.55], [-12.617, 3.121, -12.42], [-15.193, 0.129, -12.491], [-9.799, 5.381, -12.341], [-1.142, 5.557, -12.026], [-12.606, 5.968, -11.922], [-4.265, 3.259, -11.864], [-15.384, 3.118, -12.179], [-6.982, 4.999, -11.831], [-10.658, 1.812, -11.518], [-6.539, 1.774, -11.639], [-2.802, 1.28, -10.857], [-12.527, 4.827, -9.386], [-16.645, 4.557, -9.627], [-8.288, 4.67, -9.41], [-4.31, 4.688, -9.467], [-14.297, 2.827, -9.507], [-10.46, 3.223, -9.19], [-6.295, 2.972, -9.146], [-2.13, 3.165, -9.064], [-12.475, 5.967, -7.225], [-16.532, 5.845, -7.376], [-8.338, 5.909, -7.269], [-4.147, 5.911, -7.253], [-10.386, 1.397, -7.294], [-2.045, 1.299, -7.248], [-6.242, 1.29, -7.221], [-14.535, 1.4, -7.303], [-12.462, 4.557, -5.193], [-14.54, 2.96, -5.193], [-8.308, 4.557, -5.193], [-10.385, 2.96, -5.193], [-4.154, 4.557, -5.193], [-6.231, 2.96, -5.193], [-16.617, 4.557, -5.193], [-2.077, 2.96, -5.193], [-12.462, 0.0, -3.116], [-14.54, 1.363, -3.116], [-8.308, 0.0, -3.116], [-10.385, 1.363, -3.116], [-4.154, 0.0, -3.116], [-6.231, 1.363, -3.116], [-16.617, 0.0, -3.116], [-2.077, 1.363, -3.116], [-12.462, 4.557, -1.038], [-14.54, 2.96, -1.038], [-8.308, 4.557, -1.038], [-10.385, 2.96, -1.038], [-4.154, 4.557, -1.038], [-6.231, 2.96, -1.038], [-16.617, 4.557, -1.038], [-2.077, 2.96, -1.038], [-12.462, 0.0, 1.038], [-14.54, 1.363, 1.038], [-8.308, 0.0, 1.038], [-10.385, 1.363, 1.038], [-4.154, 0.0, 1.038], [-6.231, 1.363, 1.038], [-16.617, 0.0, 1.038], [-2.077, 1.363, 1.038], [-12.462, 4.557, 3.116], [-14.54, 2.96, 3.116], [-8.308, 4.557, 3.116], [-10.385, 2.96, 3.116], [-4.154, 4.557, 3.116], [-6.231, 2.96, 3.116], [-16.617, 4.557, 3.116], [-2.077, 2.96, 3.116], [-12.462, 0.0, 5.193], [-14.54, 1.363, 5.193], [-8.308, 0.0, 5.193], [-10.385, 1.363, 5.193], [-4.154, 0.0, 5.193], [-6.231, 1.363, 5.193], [-16.617, 0.0, 5.193], [-2.077, 1.363, 5.193], [-8.259, 4.468, 7.184], [-16.606, 4.556, 7.196], [-12.497, 4.43, 7.214], [-4.183, 4.558, 7.225], [-2.078, 2.98, 7.285], [-10.365, 2.929, 7.32], [-14.614, 2.855, 7.392], [-6.182, 2.844, 7.415], [-12.421, 6.042, 8.979], [-8.344, 5.959, 9.081], [-0.033, 6.008, 9.15], [-4.042, 6.076, 9.112], [-10.388, 1.373, 9.514], [-2.021, 1.545, 9.488], [-14.436, 1.333, 9.647], [-6.291, 1.344, 9.734], [-16.266, 3.876, 10.486], [-8.838, 4.37, 10.929], [-3.338, 4.506, 10.929], [-12.881, 2.678, 11.862], [-1.635, 2.799, 11.995], [-15.678, 5.966, 12.056], [-7.243, 2.637, 12.127], [-10.402, 6.252, 12.12], [-4.828, 6.274, 12.158], [-13.011, 5.71, 12.585], [-7.526, 5.752, 12.627], [-1.875, 5.899, 12.605], [-4.569, 3.13, 12.651], [-10.195, 3.134, 12.737], [-15.554, 3.018, 12.76], [-0.413, 1.541, 14.432], [-3.226, 4.512, 14.417], [-8.78, 4.478, 14.511], [-8.763, 1.51, 14.754], [-5.985, 1.546, 14.584], [-14.227, 1.482, 14.768], [-14.315, 4.464, 14.558], [-3.186, 1.531, 14.744], [-11.557, 4.575, 14.82], [-6.003, 4.512, 14.784], [-0.462, 4.524, 14.77], [-11.5, 1.581, 14.674], [-4.53, 5.919, 16.715], [-1.886, 3.07, 16.69], [-10.06, 5.936, 16.742], [-7.431, 3.071, 16.718], [-15.623, 5.94, 16.714], [-12.951, 3.071, 16.729], [-1.768, 6.043, 16.742], [-15.732, 2.942, 16.682], [-7.296, 6.05, 16.758], [-4.65, 2.952, 16.702], [-12.842, 6.044, 16.796], [-10.164, 2.985, 16.739], [-3.218, 1.553, 18.645], [-0.426, 4.48, 18.628], [-8.742, 1.548, 18.675], [-5.959, 4.469, 18.654], [-14.298, 1.571, 18.651], [-11.496, 4.488, 18.668], [-3.193, 4.501, 19.078], [-0.453, 1.531, 19.057], [-8.726, 4.503, 19.103], [-5.977, 1.522, 19.09], [-14.275, 4.534, 19.076], [-11.521, 1.533, 19.084], [-1.832, 5.969, 20.892], [-15.649, 3.05, 20.877], [-7.358, 5.955, 20.92], [-4.572, 3.009, 20.934], [-12.906, 5.993, 20.935], [-10.119, 3.032, 20.909], [-4.6, 5.971, 21.33], [-1.769, 2.997, 21.337], [-10.115, 5.997, 21.339], [-7.37, 2.993, 21.366], [-15.696, 6.019, 21.308], [-12.879, 3.033, 21.334], [-6.026, 4.524, 23.265], [-3.149, 1.483, 23.243], [-11.485, 4.533, 23.261], [-8.709, 1.469, 23.328], [-0.409, 4.534, 23.298], [-14.281, 1.549, 23.244], [-3.214, 4.452, 23.195], [-0.38, 1.551, 23.308], [-8.788, 4.475, 23.319], [-5.923, 1.548, 23.268], [-14.309, 4.529, 23.214], [-11.44, 1.599, 23.277]]}, "structure_relaxed_in_r2scan": {"lattice_angstrom": [[0.0, 5.92, 0.0], [-16.617, 0.0, 0.0], [-4.577, -1.503, 39.75]], "species": ["Ga", "Zr", "Zr", "Zr", "Zr", "Ga", "Zr", "Ga", "Ga", "Ga", "Ga", "Zr", "Ga", "Ga", "Ga", "Ga", "As", "Ga", "Zr", "Zr", "Zr", "Zr", "Zr", "As", "As", "As", "As", "As", "As", "As", "In", "In", "In", "In", "Ga", "Ga", "Ga", "Ga", "As", "As", "As", "As", "As", "In", "As", "In", "As", "In", "As", "In", "Ga", "As", "Ga", "As", "Ga", "As", "Ga", "As", "As", "In", "As", "In", "As", "In", "As", "In", "Ga", "As", "Ga", "As", "Ga", "As", "Ga", "As", "As", "In", "As", "In", "As", "In", "As", "In", "Ga", "As", "Ga", "As", "Ga", "As", "Ga", "As", "As", "As", "As", "As", "In", "In", "In", "In", "Ga", "Ga", "Ga", "Ga", "As", "As", "As", "As", "As", "As", "As", "In", "Zr", "Zr", "Zr", "Zr", "Zr", "As", "Ga", "Ga", "Ga", "Ga", "Ga", "Ga", "Ga", "Ga", "Zr", "Ga", "Zr", "Ga", "Zr", "Zr", "Zr", "Zr", "Ga", "Ga", "Ga", "Ga", "Ga", "Ga", "Ga", "Ga", "Ga", "Ga", "Ga", "Ga", "Ga", "Zr", "Zr", "Zr", "Zr", "Zr", "Zr", "Ga", "Ga", "Ga", "Ga", "Ga", "Ga", "Ga", "Ga", "Ga", "Ga", "Ga", "Ga", "Zr", "Zr", "Zr", "Zr", "Zr", "Zr", "Ga", "Ga", "Ga", "Ga", "Ga", "Ga", "Ga", "Ga", "Ga", "Ga", "Ga", "Ga"], "cartesian_positions_angstrom": [[-8.317, 1.508, -14.706], [-8.381, 4.557, -14.751], [-2.775, 4.498, -14.634], [-16.626, 1.495, -14.686], [-13.902, 4.563, -14.699], [-16.654, 4.454, -14.512], [-11.044, 1.6, -14.624], [-11.164, 4.532, -14.303], [-13.823, 1.61, -14.377], [-2.822, 1.549, -14.308], [-5.606, 4.541, -14.306], [-5.602, 1.647, -14.528], [-8.699, 2.88, -12.571], [-4.155, 6.035, -12.56], [-1.427, 2.844, -12.52], [-12.584, 3.135, -12.497], [-15.182, 0.098, -12.506], [-9.704, 5.547, -12.412], [-1.095, 5.636, -11.976], [-12.589, 5.982, -11.958], [-4.255, 3.301, -11.848], [-15.333, 3.084, -12.181], [-6.967, 5.085, -11.816], [-10.631, 1.816, -11.507], [-6.55, 1.888, -11.703], [-2.757, 1.346, -10.817], [-12.591, 4.782, -9.411], [-16.589, 4.571, -9.609], [-8.276, 4.68, -9.403], [-4.299, 4.689, -9.435], [-14.333, 2.687, -9.513], [-10.476, 3.258, -9.193], [-6.288, 2.959, -9.176], [-2.1, 3.23, -9.002], [-12.484, 5.94, -7.255], [-16.542, 5.831, -7.388], [-8.342, 5.919, -7.268], [-4.159, 5.921, -7.26], [-10.399, 1.401, -7.306], [-2.052, 1.296, -7.237], [-6.249, 1.302, -7.22], [-14.541, 1.374, -7.26], [-12.462, 4.557, -5.193], [-14.54, 2.96, -5.193], [-8.308, 4.557, -5.193], [-10.385, 2.96, -5.193], [-4.154, 4.557, -5.193], [-6.231, 2.96, -5.193], [-16.617, 4.557, -5.193], [-2.077, 2.96, -5.193], [-12.462, 0.0, -3.116], [-14.54, 1.363, -3.116], [-8.308, 0.0, -3.116], [-10.385, 1.363, -3.116], [-4.154, 0.0, -3.116], [-6.231, 1.363, -3.116], [-16.617, 0.0, -3.116], [-2.077, 1.363, -3.116], [-12.462, 4.557, -1.038], [-14.54, 2.96, -1.038], [-8.308, 4.557, -1.038], [-10.385, 2.96, -1.038], [-4.154, 4.557, -1.038], [-6.231, 2.96, -1.038], [-16.617, 4.557, -1.038], [-2.077, 2.96, -1.038], [-12.462, 0.0, 1.038], [-14.54, 1.363, 1.038], [-8.308, 0.0, 1.038], [-10.385, 1.363, 1.038], [-4.154, 0.0, 1.038], [-6.231, 1.363, 1.038], [-16.617, 0.0, 1.038], [-2.077, 1.363, 1.038], [-12.462, 4.557, 3.116], [-14.54, 2.96, 3.116], [-8.308, 4.557, 3.116], [-10.385, 2.96, 3.116], [-4.154, 4.557, 3.116], [-6.231, 2.96, 3.116], [-16.617, 4.557, 3.116], [-2.077, 2.96, 3.116], [-12.462, 0.0, 5.193], [-14.54, 1.363, 5.193], [-8.308, 0.0, 5.193], [-10.385, 1.363, 5.193], [-4.154, 0.0, 5.193], [-6.231, 1.363, 5.193], [-16.617, 0.0, 5.193], [-2.077, 1.363, 5.193], [-8.275, 4.464, 7.16], [-16.555, 4.565, 7.21], [-12.479, 4.508, 7.281], [-4.174, 4.55, 7.209], [-2.038, 3.009, 7.269], [-10.412, 2.949, 7.297], [-14.538, 2.863, 7.391], [-6.189, 2.862, 7.398], [-12.364, 5.811, 9.391], [-8.32, 6.006, 9.04], [-0.046, 5.988, 9.218], [-4.094, 6.104, 9.085], [-10.345, 1.424, 9.463], [-2.053, 1.517, 9.414], [-14.399, 1.329, 9.596], [-6.275, 1.386, 9.679], [-16.195, 3.77, 10.463], [-8.804, 4.34, 10.859], [-3.349, 4.548, 10.896], [-12.941, 2.292, 11.93], [-1.671, 2.807, 11.9], [-15.566, 5.894, 11.999], [-7.16, 2.68, 12.062], [-10.402, 6.22, 11.96], [-4.876, 6.238, 12.186], [-12.877, 5.103, 11.927], [-7.557, 5.8, 12.573], [-1.852, 5.885, 12.564], [-4.534, 3.097, 12.61], [-10.14, 3.112, 12.651], [-15.579, 2.963, 12.752], [-0.458, 1.485, 14.308], [-3.228, 4.505, 14.372], [-8.8, 4.514, 14.448], [-8.782, 1.545, 14.674], [-6.017, 1.54, 14.557], [-14.309, 1.518, 14.785], [-14.319, 4.56, 14.468], [-3.217, 1.537, 14.697], [-11.585, 4.595, 14.657], [-6.019, 4.497, 14.692], [-0.464, 4.478, 14.729], [-11.568, 1.578, 14.501], [-4.572, 5.917, 16.666], [-1.912, 3.06, 16.658], [-10.123, 5.973, 16.654], [-7.438, 3.073, 16.658], [-15.646, 5.896, 16.711], [-12.966, 3.098, 16.637], [-1.79, 6.038, 16.68], [-15.764, 2.946, 16.685], [-7.354, 6.033, 16.67], [-4.69, 2.941, 16.67], [-12.866, 6.047, 16.692], [-10.211, 3.011, 16.646], [-3.242, 1.533, 18.608], [-0.478, 4.486, 18.628], [-8.778, 1.572, 18.604], [-6.004, 4.495, 18.603], [-14.307, 1.55, 18.604], [-11.539, 4.513, 18.592], [-3.24, 4.5, 18.979], [-0.466, 1.526, 18.969], [-8.771, 4.521, 18.996], [-6.013, 1.54, 18.992], [-14.319, 4.508, 18.977], [-11.54, 1.551, 18.989], [-1.857, 5.969, 20.83], [-15.688, 3.016, 20.812], [-7.39, 5.984, 20.824], [-4.62, 3.028, 20.817], [-12.925, 5.988, 20.809], [-10.155, 3.048, 20.805], [-4.629, 5.985, 21.191], [-1.83, 3.003, 21.18], [-10.145, 6.003, 21.205], [-7.402, 3.029, 21.221], [-15.698, 5.983, 21.174], [-12.924, 3.03, 21.192], [-6.026, 4.525, 23.133], [-3.209, 1.516, 23.109], [-11.492, 4.53, 23.131], [-8.749, 1.518, 23.188], [-0.435, 4.486, 23.143], [-14.303, 1.522, 23.093], [-3.228, 4.487, 23.083], [-0.44, 1.527, 23.132], [-8.819, 4.485, 23.213], [-5.988, 1.559, 23.12], [-14.322, 4.518, 23.078], [-11.473, 1.596, 23.136]]}}], "notes_on_the_results": {"notes": ["at electron barriers under 0.17 eV the Fermi level is inside r²SCAN's own conduction band, whose electrons may hold the barrier up", "the search could add or remove atoms at the chemical potentials given, as if from a reservoir, and the interface energy includes what that gained; had the two crystals been their only source, with pure elements left over or the alloy's proportions shifted, the same cells would give 1.19 J/m², or less if those elements reacted in turn", "the calculated gap is 0.2 to 0.4 eV narrower than the measured one"]}, "run_times": ["structure search with the learned potential PET-MAD, 3 runs (181 to 190 atoms): 1,109 to 1,235 s each on 16 vCPUs (AMD EPYC).", "r²SCAN relaxation in our DFT code, 3 runs (181 to 190 atoms): 268 to 503 s each on 60 vCPUs (AMD EPYC, Intel Xeon).", "r²SCAN single point in our DFT code (189 atoms): 393 s on 60 vCPUs (AMD EPYC).", "r²SCAN single point in our DFT code, 2 runs (181 to 190 atoms): 222 to 238 s each on 60 vCPUs (Intel Xeon)."]}